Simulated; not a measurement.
{"formula": "GaMoO4", "space_group": "I4_1md", "property": "lattice thermal conductivity", "of": {"temperature_K": 600}, "method": {"name": "the phonons' Boltzmann equation with three-phonon, four-phonon and isotope scattering but none by spins, and wave-like tunnelling between branches, on forces from r²SCAN+U", "program": "The DFT code, phono3py 4.13 and FourPhonon 1.3, with our own scripts for the force constants", "known_error": "In our test of r²SCAN near 300 K on 44 crystals that are bonded in three dimensions, it lay typically 13% above single crystals' measured values and 50% above polycrystals', and one in ten was off by a factor of 2. None of those was a metal or a magnet, or held hydrogen."}, "notes": ["The crystal is taken as perfectly ordered, and any mixing of its elements on one kind of site, as in a solid solution, would usually lower the conductivity, and greatly if their masses differ widely.", "The conductivity is a mean over directions, for the perfect lattice as it is at 0 K, whether or not that survives to this temperature.", "The force constants were fitted to the forces in 118 randomly displaced supercells, with Born charges found by perturbation theory with PBEsol+U, on the crystal as relaxed in that, with a U of 4.38 eV on Mo.", "The forces are those of the antiferromagnetic state that was calculated, at 0 K. Heat that the spins carry is left out, and so is their scattering of phonons. That scattering would lower the lattice's part, above all where the spins are disordered. In our test at 300 K, MnF₂, MnO and MnTe, and NiO and Fe₂O₃ with a U, came out at 0.7 to 1.4 times their measured conductivities, but Cr₂O₃ at 3.4 times.", "The strongest bonds set the cubic forces' share, which says little of a loosely held atom.", "The carriers' medians are weighted by the heat that each mode carries, and that of the free path needn't be the product of the other two. These medians follow whichever modes still carry the heat, so more scattering can raise them.", "Branches are counted from the lowest at each wavevector.", "The phonons' mesh has 686 wavevectors, and a listed mode's share of the heat is that of all its equivalent wavevectors together. The modes nearest Γ also stand for the longer waves that the mesh misses, so their shares, and those of the lowest frequencies, depend on the mesh.", "Tunnelling between branches is in the conductivity, and is left out of the shares of the heat and of the medians.", "The grains' walls are taken to scatter every phonon.", "An element's sites are numbered in the order in which the structure lists them.", "The heat capacity and the diffusivity too are the vibrations' alone.", "Wavevectors q are in the reciprocal axes of the conventional cell.", "The remaining notes are on the crystal's structure and ground state.", "The gap in r²SCAN+U may be too narrow, but a U on Mo or W can also open a gap in a crystal that is really a metal.", "r²SCAN+U can choose the wrong magnetic order, or give one to a crystal that really has none.", "A U can give moments to a compound with one d electron that really has none, as it does the metal SrVO₃, and VO₂, whose ions really pair."], "values": {"conductivity_W_per_m_K": 5.9, "conductivity_by_axis_W_per_m_K": {"a": 5.9, "b": 5.9, "c": 5.9}, "isotopically_pure_conductivity_W_per_m_K": 5.9, "conductivity_in_100_nm_grains_W_per_m_K": 4.5, "frequency_below_which_heat_is_carried_in_100_nm_grains_cm-1": {"50%": 105, "90%": 289}, "percent_of_heat_by_the_lowest_three_branches_in_100_nm_grains": 65, "lattice_thermal_diffusivity_mm2_per_s": 1.6, "isochoric_heat_capacity_MJ_per_m3_K": 3.57, "heat_carriers": {"median_free_path_nm": 16, "median_speed_km_per_s": 3.6, "median_lifetime_ps": 3.8, "percent_of_heat_capacity_that_carries_half_the_heat": 0.8}, "frequency_below_which_heat_is_carried_cm-1": {"50%": 84, "90%": 258}, "percent_of_heat_by_frequency_cm-1": {"0 to 50": 27, "50 to 100": 32, "100 to 150": 16, "150 to 200": 10, "200 to 250": 5, "250 to 300": 4, "300 to 350": 2, "over 350": 4}, "percent_of_heat_by_branch": {"1": 33, "2": 23, "3": 17, "4": 3, "5": 3, "6": 3, "7 to 36": 17}, "modes_that_carry_the_most_heat": [{"branch": 1, "at": "q = (1/7, 0, 0)", "equivalent_wavevectors": 4, "frequency_cm-1": 23, "speed_km_per_s": 3.0, "lifetime_ps": 120, "percent_of_heat": 7.2}, {"branch": 2, "at": "q = (1/7, 0, 0)", "equivalent_wavevectors": 4, "frequency_cm-1": 32, "speed_km_per_s": 4.2, "lifetime_ps": 39, "percent_of_heat": 4.8}, {"branch": 1, "at": "q = (1/7, 0, 1/7)", "equivalent_wavevectors": 8, "frequency_cm-1": 40, "speed_km_per_s": 3.8, "lifetime_ps": 26, "percent_of_heat": 4.3}, {"branch": 3, "at": "q = (1/7, 0, 0)", "equivalent_wavevectors": 4, "frequency_cm-1": 61, "speed_km_per_s": 8.0, "lifetime_ps": 6.8, "percent_of_heat": 2.9}, {"branch": 3, "at": "q = (1/7, 0, 1/7)", "equivalent_wavevectors": 8, "frequency_cm-1": 85, "speed_km_per_s": 7.5, "lifetime_ps": 4.0, "percent_of_heat": 2.7}, {"branch": 1, "at": "q = (0, 0, 1/7)", "equivalent_wavevectors": 2, "frequency_cm-1": 34, "speed_km_per_s": 4.3, "lifetime_ps": 35, "percent_of_heat": 2.3}, {"branch": 2, "at": "q = (0, 0, 1/7)", "equivalent_wavevectors": 2, "frequency_cm-1": 34, "speed_km_per_s": 4.3, "lifetime_ps": 35, "percent_of_heat": 2.3}, {"branch": 3, "at": "q = (1/7, 1/7, 0)", "equivalent_wavevectors": 4, "frequency_cm-1": 74, "speed_km_per_s": 6.8, "lifetime_ps": 8.0, "percent_of_heat": 2.2}], "heat_capacity_weighted_anharmonic_linewidth_percent_of_frequency": 4.0, "cubic_forces_at_classical_thermal_displacements_percent_of_harmonic": 19, "four_phonon_percent_of_heat_carrying_phonons_scattering": 8, "tunnelling_percent_of_conductivity": 14}, "structure": {"cell": {"a": 6.411, "c": 6.196}, "sites": [["Ga", "4a", 0, 0, 0], ["Mo", "4a", 0, 0, 0.4819], ["O", "8b", 0, 0.1938, 0.2479], ["O", "8b", 0, 0.206, 0.7631]], "relaxed_in": "r²SCAN+U (U = 2.7 eV on Mo)", "starting_structure": "a calculated one from the Alexandria database"}, "ground_state": {"method": "r²SCAN+U", "program": "dft", "energy_above_hull_meV_per_atom": 20, "magnetic_order": "antiferromagnetic"}, "notes_on_the_results": {"notes": ["The conductivity would be 8% higher without four-phonon scattering, and 1% higher in the relaxation-time approximation.", "Our own correction for the longest sound waves, which phono3py's mesh samples poorly, gives 13% of the conductivity.", "Tunnelling isn't calculated again for the mean values without four-phonon scattering, with one isotope of each element and in grains, but is held at 0.81 W/(m K).", "By the fitted force constants, the lowest optical mode at Γ is 143 cm⁻¹, moving the atoms mostly perpendicular to c, with 42% of its kinetic energy on Ga, 33% on Mo and 24% on O (15% on O2); and the lowest mode of the waves that double the cell, at the zone-boundary point q = (0, 0, 1), is 85 cm⁻¹, moving the atoms mostly perpendicular to c, with 50% of its kinetic energy on Mo and 41% on Ga.", "A separate calculation of its harmonic spectrum, by frozen waves, found no imaginary mode at its own wavevectors."]}, "run_times": {"this_property": ["Drawing of randomly displaced supercells: 2 s on 4 vCPUs (AMD EPYC).", "r²SCAN+U single point, 106 runs (spin-polarised): from 14 s (36 atoms, 12 k-points) to 36 s (60 atoms, 2×2×2 k-mesh) on 16 vCPUs (AMD EPYC), summing to 41 min.", "r²SCAN+U single point, 16 runs (36 atoms, spin-polarised): from 29 s (2×2×2 k-mesh) to 53 s (9 k-points) on 4 vCPUs (AMD EPYC), summing to 10 min.", "PBEsol+U single point, 5 runs (12 atoms, spin-polarised): from 7 s (45 k-points, light settings) to 26 s (7×7×7 k-mesh) on 4 vCPUs (AMD EPYC), summing to 62 s.", "PBEsol+U search for the lowest filling of the orbitals, 2 runs (12 atoms, 3×3×3 k-mesh, spin-polarised, light settings): 6 to 20 s each on 4 vCPUs (AMD EPYC).", "PBEsol+U relaxation (12 atoms, 72 k-points, spin-polarised, 7 steps): 23 s on 4 vCPUs (AMD EPYC).", "PBEsol+U single point with band energies (12 atoms, 7×7×7 k-mesh, bands at 98 k-points, spin-polarised): 15 s on 16 vCPUs (AMD EPYC).", "PBEsol+U single point with band energies (12 atoms, 7×7×7 k-mesh, bands at 19 k-points, spin-polarised): 29 s on 4 vCPUs (AMD EPYC).", "PBEsol+U DFPT permittivity and Born charges with their ground state (12 atoms, 5×5×5 k-mesh, 6×6×6 k-mesh for the field's response in a reduced basis, 8×8×8 k-mesh for the sum of the electric susceptibility, spin-polarised): 2.1 min on 16 vCPUs (AMD EPYC).", "phono3py and FourPhonon, phonon Boltzmann transport with three-phonon scattering and randomly sampled four-phonon processes, after a fit of force constants to given forces (12 atoms, 686 three-phonon q-points): 3.0 min on 16 vCPUs (Intel Xeon).", "Together these used 13 vCPU-hours."]}}